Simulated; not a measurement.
{"formula": "Na2ZrGe2O7", "space_group": "P-1", "property": "phonon spectrum", "method": {"name": "harmonic phonons by finite displacements in r²SCAN", "program": "The DFT code for the forces and phonopy 4.13 for the interpolation, with our own scripts for the force constants and sums", "known_error": "In our tests of r²SCAN on insulators without moments, the highest optical frequency at Γ, without any longitudinal shift, was typically 1.3% from the measured one (91 crystals) and the entropy at 298 K 1.2% (62), with nine in ten within about 6 and 4%, but one soft polar mode was 30% too low."}, "notes": ["The force constants are from frozen waves at 8 distinct wavevectors, on a superlattice that is at least 11 Å across.", "The LO–TO splitting is from Born charges and ε∞ found by perturbation theory with r²SCAN.", "The optical frequencies at Γ are without the shift of the longitudinal modes.", "The sums over the modes are given whether or not the crystal survives to each temperature, and leave out anharmonicity and thermal expansion.", "An instability between the calculated wavevectors could be missed, as could a weak one to a uniform strain.", "The Debye temperature is that of a Debye spectrum with the same mean frequency, and can lie far from the usual one, which rests on the sound waves.", "The dispersion's lines are in the reciprocal axes of the conventional cell, and run from Γ up to the wave that doubles the primitive cell. A point with * is interpolated, which is least sure for the lowest branches, and can make a real mode imaginary. At ζ = 0 the longitudinal modes have their shift for that direction.", "Wavevectors q are in the reciprocal axes of the conventional cell.", "The remaining notes are on the crystal's structure and ground state.", "The gap in r²SCAN is typically 20 to 30% too narrow, by our tests."], "structure": {"cell": {"a": 5.641, "b": 6.65, "c": 9.157, "alpha": 70.23, "beta": 89.02, "gamma": 87.21}, "sites": [["Na", "2i", 0.2255, 0.4085, 0.1192], ["Na", "2i", 0.2699, 0.1571, 0.5055], ["Zr", "2i", 0.2678, 0.8014, 0.2771], ["Ge", "2i", 0.1977, 0.5529, 0.6644], ["Ge", "2i", 0.2755, 0.8536, 0.8561], ["O", "2i", 0.0471, 0.0202, 0.7532], ["O", "2i", 0.1021, 0.504, 0.3409], ["O", "2i", 0.2149, 0.5928, 0.8493], ["O", "2i", 0.2517, 0.7906, 0.5142], ["O", "2i", 0.2793, 0.7969, 0.0545], ["O", "2i", 0.4026, 0.3504, 0.6693], ["O", "2i", 0.4461, 0.0905, 0.2301]], "relaxed_in": "r²SCAN", "starting_structure": "a calculated one from the Materials Project"}, "values": {"has_imaginary_modes": false, "highest_frequency_cm-1": 957, "optical_frequencies_at_gamma_cm-1": [57, 79, 80, 86, 104, 111, 117, 120, 130, 145, 149, 160, 162, 163, 171, 175, 187, 190, 193, 194, 201, 208, 212, 218, 220, 230, 235, 240, 241, 249, 258, 260, 264, 277, 281, 295, 297, 304, 310, 323, 333, 342, 345, 356, 362, 374, 409, 419, 430, 436, 444, 456, 473, 556, 580, 698, 707, 725, 733, 745, 759, 764, 765, 805, 835, 855, 875, 911, 926], "highest_longitudinal_frequency_at_gamma_cm-1": 957, "frequencies_at_zone_boundary_cm-1": {"q = (0, 0, 1/2)": [42, 52, 57, 62, 67, 90, 100, 106, 108, 124, 127, 133, 144, 145, 153, 155, 164, 166, 168, 169, 180, 192, 203, 205, 209, 212, 215, 219, 229, 236, 242, 250, 258, 260, 268, 273, 280, 280, 286, 300, 320, 321, 325, 334, 336, 345, 361, 374, 397, 402, 420, 439, 441, 459, 465, 477, 570, 575, 698, 707, 734, 744, 754, 760, 764, 801, 808, 850, 861, 878, 917, 953], "q = (1/2, 1/2, 0)": [42, 60, 65, 75, 93, 95, 100, 116, 119, 124, 136, 138, 149, 155, 159, 167, 169, 174, 174, 182, 185, 190, 196, 201, 206, 207, 218, 224, 228, 233, 238, 239, 249, 257, 259, 272, 276, 280, 284, 294, 297, 315, 324, 335, 346, 359, 363, 372, 389, 391, 423, 424, 457, 460, 471, 487, 563, 575, 697, 705, 723, 733, 758, 767, 774, 804, 817, 838, 854, 878, 931, 938], "q = (1/2, 1/2, 1/2)": [56, 80, 85, 92, 100, 109, 115, 115, 120, 124, 129, 136, 136, 149, 149, 155, 163, 168, 169, 177, 181, 192, 202, 203, 205, 207, 219, 222, 226, 227, 232, 239, 256, 259, 267, 268, 280, 283, 286, 294, 310, 316, 324, 335, 345, 354, 375, 378, 379, 396, 423, 426, 447, 459, 486, 486, 561, 573, 695, 706, 733, 734, 752, 760, 776, 804, 817, 836, 861, 879, 927, 943], "q = (0, 1/2, 1/2)": [57, 60, 66, 93, 97, 102, 103, 105, 111, 116, 128, 134, 141, 149, 150, 155, 158, 165, 176, 179, 181, 184, 185, 191, 194, 205, 209, 211, 225, 231, 240, 249, 259, 266, 271, 276, 282, 286, 288, 298, 323, 325, 327, 333, 352, 362, 365, 371, 378, 394, 411, 424, 452, 455, 473, 504, 560, 579, 705, 721, 727, 738, 757, 759, 766, 793, 811, 842, 860, 884, 906, 943], "q = (1/2, 0, 0)": [65, 72, 87, 94, 102, 102, 108, 118, 120, 123, 133, 135, 141, 143, 146, 158, 160, 162, 176, 179, 185, 191, 192, 198, 200, 210, 222, 224, 225, 234, 240, 248, 256, 259, 261, 274, 283, 286, 286, 299, 313, 322, 331, 331, 349, 350, 372, 374, 382, 412, 422, 427, 452, 457, 462, 468, 561, 573, 704, 717, 723, 731, 751, 761, 770, 804, 818, 838, 872, 880, 936, 942], "q = (0, 1/2, 0)": [65, 68, 80, 86, 93, 93, 100, 104, 107, 122, 129, 130, 135, 139, 146, 150, 156, 167, 168, 178, 181, 187, 188, 192, 198, 205, 210, 220, 237, 242, 246, 247, 256, 269, 273, 276, 278, 283, 290, 300, 313, 322, 328, 338, 345, 358, 366, 372, 375, 383, 420, 422, 456, 460, 477, 478, 568, 579, 706, 718, 734, 735, 743, 755, 769, 801, 811, 854, 869, 884, 917, 920], "q = (1/2, 0, 1/2)": [79, 85, 87, 89, 101, 104, 114, 121, 122, 123, 127, 132, 139, 143, 154, 154, 162, 166, 170, 172, 179, 181, 201, 202, 206, 208, 212, 220, 227, 228, 238, 245, 250, 255, 265, 269, 282, 282, 290, 300, 308, 326, 339, 348, 352, 360, 370, 374, 382, 409, 421, 436, 448, 455, 464, 465, 561, 571, 702, 718, 722, 734, 752, 766, 766, 805, 821, 840, 863, 880, 938, 944]}, "dispersion_cm-1": {"(ζ, 0, 0)": {"ζ = 0": [0, 0, 0, 57, 80, 86, 89, 105, 111, 120, 126, 130, 146, 150, 160, 163, 163, 171, 175, 187, 191, 193, 194, 203, 209, 212, 218, 220, 230, 236, 241, 244, 258, 260, 260, 271, 277, 289, 297, 304, 310, 320, 323, 342, 344, 356, 362, 374, 395, 409, 419, 432, 436, 444, 457, 473, 556, 580, 698, 717, 731, 733, 745, 761, 764, 805, 809, 855, 873, 911, 918, 927], "ζ = 1/4*": [38, 52, 77, 82, 91, 96, 101, 110, 116, 119, 127, 135, 145, 146, 155, 159, 163, 172, 174, 182, 185, 188, 193, 200, 205, 208, 219, 221, 231, 237, 239, 240, 249, 258, 263, 276, 283, 285, 287, 311, 315, 319, 329, 338, 345, 354, 366, 376, 387, 407, 418, 431, 442, 446, 466, 472, 558, 577, 700, 718, 725, 733, 749, 760, 769, 805, 812, 846, 873, 891, 929, 937], "ζ = 1/2": [65, 72, 87, 94, 102, 102, 108, 118, 120, 123, 133, 135, 141, 143, 146, 158, 160, 162, 176, 179, 185, 191, 192, 198, 200, 210, 222, 224, 225, 234, 240, 248, 256, 259, 261, 274, 283, 286, 286, 299, 313, 322, 331, 331, 349, 350, 372, 374, 382, 412, 422, 427, 452, 457, 462, 468, 561, 573, 704, 717, 723, 731, 751, 761, 770, 804, 818, 838, 872, 880, 936, 942]}, "(0, ζ, 0)": {"ζ = 0": [0, 0, 0, 57, 79, 80, 86, 105, 111, 120, 121, 130, 145, 151, 160, 162, 163, 171, 178, 187, 192, 193, 194, 201, 208, 212, 218, 220, 230, 240, 241, 249, 251, 258, 260, 268, 277, 285, 296, 297, 310, 320, 323, 335, 342, 356, 362, 365, 376, 409, 419, 430, 444, 455, 473, 483, 568, 580, 698, 725, 731, 733, 745, 759, 764, 805, 808, 855, 871, 886, 911, 927], "ζ = 1/4*": [39, 48, 68, 70, 79, 83, 96, 105, 112, 120, 124, 126, 139, 142, 149, 158, 161, 167, 178, 183, 187, 192, 196, 199, 201, 209, 212, 224, 229, 239, 243, 249, 254, 260, 267, 279, 281, 281, 286, 304, 309, 325, 328, 332, 345, 352, 360, 373, 376, 393, 417, 434, 448, 458, 475, 480, 568, 580, 702, 720, 731, 737, 744, 756, 767, 802, 811, 854, 870, 884, 914, 924], "ζ = 1/2": [65, 68, 80, 86, 93, 93, 100, 104, 107, 122, 129, 130, 135, 139, 146, 150, 156, 167, 168, 178, 181, 187, 188, 192, 198, 205, 210, 220, 237, 242, 246, 247, 256, 269, 273, 276, 278, 283, 290, 300, 313, 322, 328, 338, 345, 358, 366, 372, 375, 383, 420, 422, 456, 460, 477, 478, 568, 579, 706, 718, 734, 735, 743, 755, 769, 801, 811, 854, 869, 884, 917, 920]}, "(0, 0, ζ)": {"ζ = 0": [0, 0, 0, 57, 79, 80, 86, 105, 111, 117, 120, 130, 145, 151, 160, 162, 163, 171, 176, 187, 190, 193, 194, 202, 209, 212, 220, 220, 230, 238, 241, 249, 256, 258, 260, 266, 279, 290, 295, 297, 310, 323, 329, 335, 342, 356, 359, 362, 380, 409, 419, 436, 444, 454, 473, 480, 565, 580, 698, 707, 733, 745, 754, 760, 764, 804, 805, 855, 855, 883, 911, 956], "ζ = 1/4*": [26, 30, 53, 57, 77, 81, 91, 105, 112, 117, 126, 131, 145, 149, 152, 155, 164, 171, 175, 180, 184, 195, 200, 203, 206, 215, 218, 219, 231, 237, 239, 249, 254, 261, 267, 269, 279, 285, 289, 299, 317, 322, 323, 334, 340, 349, 361, 371, 386, 407, 419, 437, 443, 456, 470, 479, 567, 579, 698, 707, 734, 744, 754, 760, 765, 802, 807, 851, 859, 881, 914, 954], "ζ = 1/2": [42, 52, 57, 62, 67, 90, 100, 106, 108, 124, 127, 133, 144, 145, 153, 155, 164, 166, 168, 169, 180, 192, 203, 205, 209, 212, 215, 219, 229, 236, 242, 250, 258, 260, 268, 273, 280, 280, 286, 300, 320, 321, 325, 334, 336, 345, 361, 374, 397, 402, 420, 439, 441, 459, 465, 477, 570, 575, 698, 707, 734, 744, 754, 760, 764, 801, 808, 850, 861, 878, 917, 953]}}, "density_of_states": {"bin_width_cm-1": 50, "percent_of_modes": [1, 7, 12, 13, 11, 10, 8, 7, 4, 5, 0, 3, 0, 1, 5, 4, 4, 3, 3, 0]}, "mean_frequency_cm-1": 359, "mean_frequency_by_element_cm-1": {"Na": 170, "Zr": 230, "Ge": 304, "O": 446}, "debye_temperature_of_the_mean_frequency_K": 688, "widest_gap_cm-1": 115, "branch_groups": [{"branches": 56, "range_cm-1": [0, 506], "kinetic_energy_percent": {"O": 50, "Na": 21, "Ge": 18, "Zr": 11}}, {"branches": 2, "range_cm-1": [556, 580], "kinetic_energy_percent": {"O": 79, "Ge": 19}}, {"branches": 7, "range_cm-1": [695, 777], "kinetic_energy_percent": {"O": 86, "Ge": 14}}, {"branches": 7, "range_cm-1": [793, 957], "kinetic_energy_percent": {"O": 92}}], "zero_point_energy_meV_per_atom": 66.7, "vibrational_free_energy_meV_per_atom": {"50 K": 66, "100 K": 65, "200 K": 54, "298 K": 36, "600 K": -55, "1000 K": -230}, "vibrational_entropy_J_per_K_mol_atoms": {"50 K": 1.4, "100 K": 5.5, "200 K": 14.1, "298 K": 21.0, "600 K": 35.9, "1000 K": 48.0}, "isochoric_heat_capacity_J_per_K_mol_atoms": {"50 K": 3.3, "100 K": 8.9, "200 K": 15.7, "298 K": 19.1, "600 K": 23.0, "1000 K": 24.2}, "isochoric_specific_heat_at_298_K_J_per_g_K": 0.58, "mean_on_site_force_constant_N_per_m": {"Na": 45, "Zr": 371, "Ge": 596, "O": 252}, "rms_displacement_along_one_axis_at_298_K_Å": {"Na": 0.134, "Zr": 0.07, "Ge": 0.072, "O": 0.104}, "rms_displacement_along_one_axis_at_0_K_Å": {"Na": 0.071, "Zr": 0.034, "Ge": 0.036, "O": 0.061}, "rms_displacement_by_axis_at_298_K_Å": {"Na": {"a": 0.159, "b": 0.122, "c": 0.122}, "Zr": {"a": 0.068, "b": 0.073, "c": 0.071}, "Ge": {"a": 0.071, "b": 0.074, "c": 0.072}, "O": {"a": 0.109, "b": 0.1, "c": 0.103}}}, "ground_state": {"method": "r²SCAN", "program": "dft", "energy_above_hull_meV_per_atom": 0, "magnetic_order": "none"}, "notes_on_the_results": {"notes": ["The zone's boundary is listed only where a wave doubles the cell. The softest mode there has 26% of its kinetic energy on O, 26% on Na, 24% on Ge and 24% on Zr, and moves the atoms mostly along a. Na moves furthest."]}, "run_times": {"this_property": ["r²SCAN single point, 334 runs: from 10 s (24 atoms, 4×4×4 k-mesh) to 86 s (48 atoms, 32 k-points) on 16 vCPUs, summing to 2.0 h.", "r²SCAN DFPT permittivity and Born charges with their ground state (24 atoms, 36 k-points, further k-points of its own for the field's response): 32 s on 16 vCPUs (AMD EPYC).", "phonopy, phonon spectrum and thermal properties from given force constants (24 atoms): 12 s on 4 vCPUs (AMD EPYC).", "phonopy, phonon density of states from given force constants (24 atoms): 5 s on 4 vCPUs (AMD EPYC).", "phonopy, phonon dispersion from given force constants (24 atoms): 2 s on 4 vCPUs (AMD EPYC).", "Together these used 33 vCPU-hours."]}}